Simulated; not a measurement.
{"formula": "LaNbO4", "space_group": "C2/c", "property": "Seebeck coefficient against doping and temperature", "of": {"carriers": "holes"}, "method": {"name": "Boltzmann equation at a constant relaxation time, on r²SCAN's bands with spin–orbit coupling", "program": "The DFT code and BoltzTraP2 26.3.1", "known_error": "In our only tests with gaps over 1 eV in r²SCAN, on three oxides and TiCoSb, whose gaps reach 2.2 eV, it fell short of all 14 measured coefficients, typically by a third."}, "notes": ["BoltzTraP2 interpolated the bands from 297 k-points that symmetry leaves distinct, and misses further points near the edges by about 2 meV.", "Each mass is that of one parabolic band with as many holes and the same conductivity or Seebeck coefficient.", "The values without an axis are for grains of all orientations side by side. In so low a symmetry the axes are the conductivity's principal ones, which are found anew at each doping and temperature.", "While one sign of carrier conducts, the coefficient depends on how the relaxation time changes with energy, and not on its length. The second set of values has scattering in proportion to the density of states, which in doped crystals missed measurements by more, nearly always falling short, and sometimes had the wrong sign.", "Doping only moves the Fermi level in the static crystal's bands, which is crude at 10²¹ per cm³. Phonon drag and polarons are left out, and whether the crystal can be so doped or so heated isn't calculated.", "The remaining notes are on the crystal's structure and ground state.", "In a wide-gap oxide of Ti, V, Nb, Ta, Mo or W, the gap in r²SCAN is typically 0 to 15% below the measured edge of absorption, by our tests."], "caution": "Some of these results are doubtful; see the notes after them.", "structure": {"cell": {"a": 7.4, "b": 11.562, "c": 5.24, "beta": 131.51}, "sites": [["La", "4e", 0, 0.1287, 0.25], ["Nb", "4e", 0, 0.6069, 0.25], ["O", "8f", 0.1496, 0.2949, 0.6601], ["O", "8f", 0.2385, 0.4665, 0.1791]], "relaxed_in": "r²SCAN", "starting_structure": "a measured one from the Crystallography Open Database"}, "values": {"net_doping_per_cm3": [1e+18, 1e+19, 1e+20, 1e+21], "seebeck_coefficient_microvolt_per_K": {"300 K": [688, 490, 294, 115], "600 K": [773, 575, 377, 187], "900 K": [825, 627, 429, 235]}, "seebeck_coefficient_with_scattering_by_density_of_states_microvolt_per_K": {"300 K": [626, 428, 235, 62], "600 K": [713, 514, 317, 127], "900 K": [768, 569, 371, 178]}, "seebeck_coefficient_by_axis_microvolt_per_K": {"best conducting": {"300 K": [688, 490, 294, 112], "600 K": [765, 567, 369, 177], "900 K": [815, 617, 419, 225]}, "second": {"300 K": [688, 490, 294, 120], "600 K": [782, 584, 386, 198], "900 K": [835, 637, 439, 245]}, "third": {"300 K": [687, 489, 294, 118], "600 K": [777, 579, 381, 192], "900 K": [832, 634, 436, 242]}}, "conductivity_over_relaxation_time_1e18_per_ohm_m_s": {"300 K": [0.013, 0.13, 1.3, 11], "600 K": [0.0089, 0.088, 0.87, 7.7], "900 K": [0.0063, 0.063, 0.63, 5.8]}, "conductivity_over_relaxation_time_by_axis_1e18_per_ohm_m_s": {"best conducting": {"300 K": [0.019, 0.19, 1.9, 17], "600 K": [0.013, 0.13, 1.3, 11], "900 K": [0.009, 0.09, 0.89, 8.1]}, "second": {"300 K": [0.011, 0.11, 1.1, 9.4], "600 K": [0.008, 0.079, 0.79, 7.1], "900 K": [0.006, 0.06, 0.59, 5.5]}, "third": {"300 K": [0.008, 0.08, 0.78, 6.8], "600 K": [0.0056, 0.056, 0.55, 4.9], "900 K": [0.0041, 0.041, 0.41, 3.8]}}, "fermi_level_below_the_valence_band_top_eV": {"300 K": [-0.14, -0.08, -0.02, 0.06], "600 K": [-0.35, -0.23, -0.11, 0.02], "900 K": [-0.59, -0.41, -0.23, -0.04]}, "conductivity_mass_in_electron_masses": {"300 K": [2.2, 2.2, 2.2, 2.6], "600 K": [3.2, 3.2, 3.2, 3.6], "900 K": [4.4, 4.4, 4.5, 4.9]}, "seebeck_mass_in_electron_masses": {"300 K": [4.5, 4.5, 4.5, 4.3], "600 K": [4.4, 4.4, 4.3, 4.3], "900 K": [4.3, 4.3, 4.3, 4.3]}, "highest_power_factor_over_relaxation_time_1e10_W_per_m_K2_s": {"300 K": 16, "600 K": 27, "900 K": 32}, "doping_at_that_power_factor_per_cm3": {"300 K": 5e+20, "600 K": 1e+21, "900 K": 1e+21}, "seebeck_coefficient_at_that_power_factor_microvolt_per_K": {"300 K": 162, "600 K": 187, "900 K": 235}, "gap_of_these_bands_eV": 4.32}, "ground_state": {"method": "r²SCAN", "program": "dft", "energy_above_hull_meV_per_atom": 0, "magnetic_order": "none"}, "notes_on_the_results": {"notes": ["The bands have a gap of 4.32 eV, against a gap of 4.32 eV without spin–orbit coupling. r²SCAN puts empty f bands too low and filled ones too high, so these results would be unreliable if the narrow f bands of La lay near a band edge, which this calculation doesn't tell.", "Within 0.3 eV of their top, the valence bands have maxima at a point near k = (0.26, 1, −0.33) (2 valleys), at Γ (one valley), at a point near k = (0.07, 0.67, −0.11) (2 valleys, 0.17 eV lower), at a point near k = (0.25, 0.99, 0.12) (2 valleys, 0.19 eV lower) and further off at other points. Here k is in the reciprocal axes of the conventional cell. Valleys with a barrier of under 15 meV between them count as one.", "The highest power factor is sought among the dopings of 10¹⁷ to 10²¹ per cm³ that give the coefficient the carriers' own sign, and leave the Fermi level within 0.5 eV of the gap. At 600 and 900 K it is still rising at one of those limits."]}, "run_times": {"this_property": ["r²SCAN+SOC single point with band energies, 3 runs (12 atoms, 60 k-points): from 21 s (bands at 39 k-points) to 2.2 min (bands at 226 k-points) on 16 vCPUs, summing to 3.1 min.", "BoltzTraP2, band interpolation and Boltzmann transport (12 atoms, 14 bands, 297 irreducible k-points): 8 s on 4 vCPUs (Intel Xeon).", "BoltzTraP2, band interpolation and search for valleys (12 atoms, 14 bands, 297 irreducible k-points): 3 s on 4 vCPUs (Intel Xeon).", "Together these used 50 vCPU-minutes."]}}